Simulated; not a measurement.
{"formula": "BaCrO4", "space_group": "Pnma", "property": "Seebeck coefficient against doping and temperature", "of": {"carriers": "holes"}, "method": {"name": "Boltzmann equation at a constant relaxation time, on HSE06's bands with spin–orbit coupling, as our own script fitted them to its levels and r²SCAN's", "program": "The DFT code and BoltzTraP2 26.3.1", "known_error": "In our only tests with gaps over 1 eV in r²SCAN, on three oxides and TiCoSb, whose gaps reach 2.2 eV, it fell short of all 14 measured coefficients, typically by a third. Our checks add no k-points between the lines that a note describes, so a value can occasionally be off by several times what they show, above all where many bands cross near an edge, as in a supercell."}, "notes": ["Each mass is that of one parabolic band with as many holes and the same conductivity or Seebeck coefficient.", "The values without an axis are for grains of all orientations side by side.", "While one sign of carrier conducts, the coefficient depends on how the relaxation time changes with energy, and not on its length. The second set of values has scattering in proportion to the density of states, which in doped crystals missed measurements by more, nearly always falling short, and sometimes had the wrong sign.", "Doping only moves the Fermi level in the static crystal's bands, which is crude at 10²¹ per cm³. Phonon drag and polarons are left out, and whether the crystal can be so doped or so heated isn't calculated.", "The remaining notes are on the crystal's structure and ground state.", "In a chromate or an alkali metal's vanadate, the gap in r²SCAN can be too wide, as four were by 15 to 23% in our tests."], "caution": "Some of these results are doubtful; see the notes after them.", "values": {"net_doping_per_cm3": [1e+18, 1e+19, 1e+20, 1e+21], "seebeck_coefficient_microvolt_per_K": {"300 K": [735, 537, 339, 145], "600 K": [814, 616, 418, 224], "900 K": [865, 666, 468, 273]}, "seebeck_coefficient_with_scattering_by_density_of_states_microvolt_per_K": {"300 K": [705, 506, 308, 114], "600 K": [776, 577, 379, 183], "900 K": [829, 630, 432, 237]}, "seebeck_coefficient_by_axis_microvolt_per_K": {"a": {"300 K": [730, 532, 334, 151], "600 K": [850, 652, 455, 266], "900 K": [915, 716, 518, null]}, "b": {"300 K": [743, 544, 346, 148], "600 K": [811, 613, 415, 219], "900 K": [857, 659, 460, 264]}, "c": {"300 K": [713, 514, 317, 130], "600 K": [814, 616, 418, 228], "900 K": [871, 673, 475, 280]}}, "conductivity_over_relaxation_time_1e18_per_ohm_m_s": {"300 K": [0.0064, 0.064, 0.63, 5.4], "600 K": [0.0039, 0.039, 0.38, 3.5], "900 K": [0.0028, 0.028, 0.28, 2.6]}, "conductivity_over_relaxation_time_by_axis_1e18_per_ohm_m_s": {"a": {"300 K": [0.0012, 0.012, 0.11, 0.94], "600 K": [0.0008, 0.008, 0.08, 0.75], "900 K": [0.00071, 0.0071, 0.071, null]}, "b": {"300 K": [0.014, 0.14, 1.4, 12], "600 K": [0.0085, 0.085, 0.85, 7.8], "900 K": [0.006, 0.06, 0.6, 5.6]}, "c": {"300 K": [0.0041, 0.041, 0.4, 3.0], "600 K": [0.0023, 0.023, 0.22, 2.0], "900 K": [0.0017, 0.017, 0.16, 1.6]}}, "fermi_level_below_the_valence_band_top_eV": {"300 K": [-0.17, -0.11, -0.05, 0.02], "600 K": [-0.4, -0.28, -0.16, -0.03], "900 K": [-0.64, -0.47, -0.29, -0.1]}, "conductivity_mass_in_electron_masses": {"300 K": [4.4, 4.4, 4.5, 5.2], "600 K": [7.3, 7.3, 7.4, 8.0], "900 K": [10, 10, 10, 11]}, "seebeck_mass_in_electron_masses": {"300 K": [6.5, 6.5, 6.4, 5.8], "600 K": [6.0, 6.0, 6.0, 5.9], "900 K": [5.9, 5.9, 5.9, 5.9]}, "highest_power_factor_over_relaxation_time_1e10_W_per_m_K2_s": {"300 K": 12, "600 K": 18, "900 K": 20}, "doping_at_that_power_factor_per_cm3": {"300 K": 6e+20, "600 K": 1e+21, "900 K": 1e+21}, "seebeck_coefficient_at_that_power_factor_microvolt_per_K": {"300 K": 186, "600 K": 224, "900 K": 273}, "gap_of_these_bands_eV": 4.39}, "structure": {"cell": {"a": 9.104, "b": 5.534, "c": 7.335}, "sites": [["Ba", "4c", 0.1836, 0.25, 0.1558], ["Cr", "4c", 0.058, 0.25, 0.6938], ["O", "4c", 0.1824, 0.25, 0.5335], ["O", "4c", 0.3908, 0.25, 0.8858], ["O", "8d", 0.0815, 0.0092, 0.8222]], "relaxed_in": "r²SCAN", "starting_structure": "a calculated one from the Materials Project"}, "ground_state": {"method": "r²SCAN", "program": "dft", "energy_above_hull_meV_per_atom": 0, "magnetic_order": "none"}, "notes_on_the_results": {"notes": ["The bands are r²SCAN's, corrected by a fit to HSE06's own levels at 36 k-points. Near the edges the fit misses a point that is left out of it by about 2 meV, on average.", "The bands have a gap of 4.39 eV, against a gap of 3.24 eV in r²SCAN with spin–orbit coupling.", "Within 0.3 eV of their top, the valence bands have maxima at the zone-boundary point k = (0.5, 0, 0.5) (one valley, shared by 2 bands), at Γ (one valley, 0.02 eV lower), at the zone-boundary point k = (0, 0, 0.5) (one valley, 0.10 eV lower), at the zone-boundary point k = (0.5, 0, 0.5) (one valley, 0.12 eV lower) and further off at other points. Here k is in the reciprocal axes of the conventional cell. Valleys with a barrier of under 15 meV between them count as one. Where two bands cross, the interpolation can make the crossing look like a valley.", "The sums count the calculated bands' states within 1.2 eV of the band edges, with BoltzTraP2's limit on the Fermi function's argument (fd._FD_XMAX) set to 60. For the second set, our script finds the mean squared velocity at each energy in bins of 0.005 meV, on up to eight randomly shifted k-meshes.", "BoltzTraP2 interpolated the bands from 342 k-points that symmetry leaves distinct, and misses further points near the edges by about 2 meV. The crystal's lattice planes lie up to 9.1 Å apart, so each k-point near a band edge was put on a line of 16 across the zone, at right angles to those planes. As a check, the sums were repeated with lines of half as many, and with a Fourier series that is smoother from one line to the next, each time with other random shifts. That changes the given tables of Seebeck coefficients and conductivities by 5% or less, with a coefficient's size taken as at least 86 μV/K and at most 500. Any that it changes by over 5%, or doesn't give, is null, as is an axis's coefficient wherever its conductivity is. So is any mass or power factor that rests on one, or itself changes by over 10%, or whose best doping isn't settled.", "The highest power factor is sought among the dopings of 10¹⁷ to 10²¹ per cm³ that give the coefficient the carriers' own sign, and leave the Fermi level within 0.5 eV of the gap. At 600 and 900 K it is still rising at one of those limits."]}, "run_times": {"this_property": ["r²SCAN+SOC single point with band energies, 4 runs (24 atoms, 24 k-points): from 10 s (bands at 6 k-points) to 51 s (bands at 52 k-points) on 16 vCPUs (AMD EPYC), summing to 1.9 min.", "Gaussian-process model of a hybrid's correction to the bands, 3 runs: 1 to 2 s each on 4 vCPUs (AMD EPYC), summing to 5 s.", "HSE06+SOC single point with band energies, 4 runs (24 atoms, 12 k-points, light settings): from 73 s (bands at 6 k-points) to 97 s (bands at 9 k-points) on 32 vCPUs (AMD EPYC), summing to 5.8 min.", "r²SCAN+SOC single point with band energies, 4 runs (24 atoms, 24 k-points): from 65 s to 3.5 min (both of those: bands at 71 k-points) on 16 vCPUs (Intel Xeon), summing to 7.6 min.", "BoltzTraP2, band interpolation and Boltzmann transport, 3 runs (24 atoms, 24 bands): from 32 s (190 irreducible k-points) to 43 s (342 irreducible k-points) on 4 vCPUs (Intel Xeon), summing to 1.8 min.", "BoltzTraP2, band interpolation and search for valleys (24 atoms, 24 bands, 66 irreducible k-points): 5 s on 4 vCPUs (Intel Xeon).", "Together these used 5.7 vCPU-hours."]}}